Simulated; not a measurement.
{"formula": "Sr2(NO3)(OH)3", "space_group": "P-62m", "property": "band gap under pressure", "method": {"name": "r²SCAN, from cells of slightly less and more volume with the shape and atoms relaxed, at 0 K", "program": "dft", "known_error": "In our tests of r²SCAN on nine mostly stiff crystals without moments, the gap's dE/d ln V was on average 1.0 eV from the measured one and its dE/dP 7 meV per GPa, though a soft crystal's error per GPa can be many times that."}, "notes": ["The remaining notes are on the crystal's structure and ground state.", "The gap in r²SCAN is typically 20 to 30% too narrow, by our tests."], "values": {"gap_slope_with_pressure_meV_per_GPa": -37.4, "gap_slope_with_log_volume_eV": 2.28, "least_direct_gap_slope_with_log_volume_eV": 3.26, "hydrostatic_bulk_modulus_GPa": 60.8}, "structure": {"cell": {"a": 6.596, "c": 3.555}, "sites": [["Sr", "2c", "1/3", "2/3", 0], ["N", "1a", 0, 0, 0], ["H", "3g", 0.3082, 0, 0.5], ["O", "3f", 0.8102, 0, 0], ["O", "3g", 0.4543, 0, 0.5]], "relaxed_in": "r²SCAN", "starting_structure": "a measured one from the Crystallography Open Database"}, "ground_state": {"method": "r²SCAN", "program": "dft", "energy_above_hull_meV_per_atom": 0, "band_gap_eV": 3.37, "magnetic_order": "none"}, "notes_on_the_results": {"notes": ["With 2% less and more volume (steps of 0.02 in ln V), and the shape and atoms relaxed, the pressure changes by +1.28 and −1.16 GPa, which is a bulk modulus of 60.8 GPa. Each 1% of volume changes a by 0.33% and c by 0.34%.", "The r²SCAN gap changes by −46 meV when squeezed and by +45 meV when stretched, so dE/d ln V is 2.28 eV and dE/dP is −37.4 meV per GPa.", "The least direct gap changes by −66 meV when squeezed and by +64 meV when stretched, so its dE/d ln V is 3.26 eV and its dE/dP is −53.5 meV per GPa."]}, "run_times": {"this_property": ["r²SCAN relaxation in a fixed cell, 5 runs (12 atoms, 396 k-points): from 5 s (1 step) to 12 s (4 steps) on 16 vCPUs (AMD EPYC), summing to 42 s.", "r²SCAN single point with band energies, 3 runs (12 atoms, 112 k-points, bands at 47 k-points): 13 to 14 s each on 4 vCPUs (AMD EPYC), summing to 40 s.", "Together these used 14 vCPU-minutes."]}}